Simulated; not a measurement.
{"formula": "HgPd4F12", "space_group": "I4/mmm", "property": "magnetic ground state among collinear orders", "method": {"name": "r²SCAN", "program": "dft", "known_error": "On oxides and halides that come out as metals without a U in our tests, it told rightly whether a magnet has a net moment or is an antiferromagnet in 25 of 44, and gave moments to 32 of 38 that have no magnetic order. Its competing phases and elements may have used any of our builds. Put on one zero, their energies agreed within 0.13 meV per atom in nine of ten, but about one magnetic run in fifty ended in another state."}, "notes": ["The moments are spins alone, and a site's is that within a sphere whose radius is about 0.4 of its atom's shortest bond.", "A label such as F1 counts that element's sites, in the structure's order.", "The values with spin–orbit coupling rest on a further run, with no atom moved and the spins started along c. All the others leave it out.", "Without a U, r²SCAN can turn an insulating oxide or halide with moments into a metal.", "r²SCAN can give a metal moments that are too large, or that the real one lacks, and can choose the wrong order."], "caution": "Some of these results are doubtful; see the notes after them.", "structure": {"cell": {"a": 8.206, "c": 7.665}, "sites": [["Hg", "2a", 0, 0, 0], ["Pd", "8f", 0.25, 0.25, 0.25], ["F", "8h", 0.3028, 0.3028, 0], ["F", "16n", 0, 0.2375, 0.1853]], "relaxed_in": "r²SCAN", "starting_structure": "a calculated one from the Alexandria database"}, "values": {"magnetic_order": "antiferromagnetic", "kind_of_order_is_decided_in_this_method": true, "net_moment_μB_per_formula_unit": 0.0, "site_moments_μB": {"Pd": [0.88, -0.88], "F1": [0.03, -0.03]}, "with_spin_orbit": {"sizes_of_spin_moments_μB": {"Pd": 0.88}}, "without_it_on_the_same_k_points": {"sizes_of_spin_moments_μB": {"Pd": 0.88}}, "list_of_orders": [{"order": "the ground state's order (spins opposed in none of the Pd–Pd pairs at 3.88 Å and all at 4.08 Å)", "energy_meV_per_magnetic_atom": -83}, {"order": "spins opposed in none of the Pd–Pd pairs at 3.88 Å and half at 4.08 Å", "energy_meV_per_magnetic_atom": -52}, {"order": "spins opposed in half of the Pd–Pd pairs at 3.88 Å and half at 4.08 Å", "energy_meV_per_magnetic_atom": -13.8}, {"order": "parallel spins", "energy_meV_per_magnetic_atom": 0}, {"order": "spins opposed in all of the Pd–Pd pairs at 3.88 Å and all at 4.08 Å", "energy_meV_per_magnetic_atom": 11.8}]}, "ground_state": {"method": "r²SCAN", "program": "dft", "energy_above_hull_meV_per_atom": 36}, "notes_on_the_results": {"notes": ["By their coarse meshes of k-points, the list's energies can be several meV off.", "Spins are parallel out to 3.83 Å, and opposed in all of the Pd–Pd pairs at 4.10 Å and in all at 5.61 Å. The spins form alternating (110) layers, 2.9 Å apart. The pairs that F bridges at over 140° are Pd–F–Pd at 3.83 Å (145°), all parallel; and Pd–F–Pd at 4.10 Å (152°), all opposed.", "This is the lowest state found from eight collinear starts. The list's distances and energies, per Pd, are from rougher runs with fewer k-points, on the structure relaxed from parallel spins. With the two compared states relaxed and with the full k-points, this state lies 104 meV per Pd below parallel spins. The list leaves out further states, from +10.5 up."]}}